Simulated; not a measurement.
{"formula": "LaBO3", "space_group": "Pnma", "property": "band gap", "method": {"name": "HSE06, without phonons or spin–orbit coupling, but for the values that name the coupling", "program": "dft"}, "notes": ["Coordinates of k are in the reciprocal axes of the conventional cell."], "values": {"band_gap_eV": 6.68, "gap_type": "indirect", "valence_top_at": "zone-boundary point k = (0.5, 0, 0)", "conduction_bottom_at": "Γ", "least_direct_gap_eV": 6.72, "least_direct_gap_at": "Γ", "band_gap_with_spin_orbit_eV": 6.68}, "structure": {"cell": {"a": 5.868, "b": 5.116, "c": 8.261}, "sites": [["La", "4c", 0.2435, 0.25, 0.0845], ["B", "4c", 0.0826, 0.25, 0.7393], ["O", "4c", 0.096, 0.25, 0.5739], ["O", "8d", 0.0868, 0.0183, 0.8234]], "relaxed_in": "r²SCAN", "starting_structure": "a measured one from the Crystallography Open Database"}, "ground_state": {"method": "r²SCAN", "program": "dft", "energy_above_hull_meV_per_atom": 0, "band_gap_eV": 5.26, "magnetic_order": "none"}, "notes_on_the_results": {"notes": ["Spin–orbit coupling doesn't change the gap in r²SCAN on this structure, and so is taken not to change HSE06's."], "on_the_method": {"known_error": "In our tests on 19 crystals other than halides to which it gave over 6 eV, HSE06 missed the measured gap, mostly an edge of absorption, by 0.65 eV on average, and was usually too narrow."}}, "run_times": {"this_property": ["HSE06 single point with band energies (20 atoms, 24 k-points, bands at 5 k-points): 55 s on 16 vCPUs (AMD EPYC).", "r²SCAN+SOC single point with band energies (20 atoms, 36 k-points, with a search for the band edges): 2.8 min on 16 vCPUs (AMD EPYC).", "Together these used 59 vCPU-minutes.", "Of these, the runs added for a study of the band edges with spin–orbit coupling used 45 vCPU-minutes."]}}